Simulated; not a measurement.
{"step": "Si3H8* → SiH3SiH2* + SiH3*", "covered_by": "Si*, 14 in the cell, or 13.4 a nm²", "face": "δ-Ni₂Si(100)", "about": "Part of a network of reactions for the thermal atomic layer deposition of Ni2Si on itself. The slab was cut from the crystal at rev-vdW-DF2's lattice (a = 5.016, b = 3.715, c = 7.040 Å), and is 6.9 Å thick, with its lowest 44% of atoms held and Ni outermost. In rev-vdW-DF2 it had the lowest surface energy, by only 1 to 3%, of 57 endings of 9 low-index faces that aren't polar, each in its smallest cell, at chemical potentials midway between those of the film's equilibria with its two neighbouring solids. In rev-vdW-DF2's tests of this slab with Cl, CO and an adatom, a finer k-mesh than the energies' moved an energy of adsorption by up to 0.007 eV (0.5%), a wider cell (where the site was the same) by 0.009 eV (0.7%), and more held layers by 0.07 eV (5.0%), where the percentages are of those energies' mean size. The film is taken to be this form of the crystal, though it may grow in another, or be amorphous.", "method": "Plane-wave PAW DFT in our DFT code. rev-vdW-DF2 made the structures and vibrations, from starts that learned potentials proposed, and r²SCAN+rVV10, optB88-vdW and RPBE are single points on those structures. optB88-vdW is close kin to rev-vdW-DF2, so their agreement shows little. RPBE has no dispersion, so it binds large fragments too weakly, to the slab and to each other. A star marks what is adsorbed. Energies are electronic, with no zero-point energy unless they say so. PET-MAD ran with D3 dispersion. The slab is Ni48Si24, with its lowest 32 atoms held, in a cell of 1.05 nm² by 27.5 Å, with a dipole correction. Its k-mesh is 2×2 shifted for structures and 3×3 for energies, which are extrapolated from a Gaussian smearing of 0.2 eV. Each energy had a search for lower electronic states. rev-vdW-DF2's also tested for a magnet, and the other methods have spin only where it found one. In a bond or a structure the slab's atoms are marked (s) and the layer's (l), and z is from the slab's highest atom under the layer alone. Atoms count as bonded within 1.22 times the sum of their covalent radii plus 0.1 Å, and hollows of different stacking aren't told apart. Wavenumbers are with the slab held still, so by the reduced mass the stretch of a bond to one of its atoms is too low, by up to about half where that atom is much the lighter. The layer is held still too, so the stretch of a heavy atom's bond to one of its light atoms can be several times too low. The layer serves as the surface. Its atoms stay near their places in the lowest arrangement found in which all touch the slab, and none of the slab's moves by over about 1.8 Å. Each energy is taken against that layer alone. Whatever the equation names is added to the whole layer. Whether such a layer would form, or last at a process's temperature, isn't tested here. Each reactant and product is at its lowest found, in a cell of its own with the whole layer. But Si3H8* was sought by landing the free molecule, so a lower form may lie behind a barrier. A path may pass through such a form, and the values still count from the given one.", "the_layer_alone_in_rev-vdW-DF2": {"copies_by_their_bonds": {"Si to 2 Ni": 4, "Si to 3 Ni and 2 Si": 4, "Si to 2 Ni and 1 Si": 2, "Si to 3 Ni and 1 Si": 2, "Si to 1 Ni": 2}, "contacts_of_bonding_length_between_copies": {"Si–Si": 18}}, "search": "The learned potential PET-MAD began 18 scans and 40 guesses with the bonds half made, and refined the lowest. DFT tried 2 of its lowest paths, and a lower one may exist. Moves between sites are taken to be faster than the step.", "known_errors": ["Against 15 barriers of small molecules on Ru, Rh, Ir and NiAl, derived from measurements (three are those of functionals that match molecular beams, one of them RPBE), the mean absolute error was 0.41 eV (46% of the mean size) in rev-vdW-DF2, 0.50 (55%) in r²SCAN+rVV10, 0.35 (39%) in optB88-vdW and 0.16 (18%) in RPBE. On average rev-vdW-DF2 put the 7 from the gas 0.56 eV (77%) too low, the 5 splittings on the surface 0.29 eV (31%) too low and the 3 recombinations 0.28 eV (22%) too high. In rev-vdW-DF2, 29 differences between them of over 0.2 eV (0.87 on average) were 58% off, and 86% had the right sign. So rev-vdW-DF2 missed our pass mark (0.2 eV and 25%, with differences under 50% off and 85% right in sign). RPBE met it. Trends between faces are barely tested. No measured case had a halogen, a precursor or a large ligand, or was on Mo or a silicide.", "That check is of clean faces. Among spectators only two values were checked, water's binding among O on Ru and CO's barrier to burning among O on Rh (with 0.44 of a layer, against the measured 0.5), and the mean absolute error was 0.18 eV (20% of the mean size) in rev-vdW-DF2, 0.33 (37%) in r²SCAN+rVV10, 0.18 (21%) in optB88-vdW and 0.27 (30%) in RPBE. These are too few for a pass.", "A lower arrangement may exist. A fragment that is no step's reactant has seldom had such a start.", "Of 161 random states and tops on covered faces, a search twice as long from another seed found one lower by over 0.1 eV for 29 (18%), by 1.12 eV at most, and only a higher one for 25. It found one for 1 of the 2 that had none.", "In 14 random cases with no spin in the narrower cells, VASP's r²SCAN+rVV10 gave the saddles' heights over their two ends within 0.008 eV of this program's on average (1.0% of their mean size), and 0.04 eV at worst."], "outcome": "The top is a saddle that was converged on DFT's forces, with a negative curvature along its mode. DFT relaxations from its two sides gave the structures before and after it. Those could stop at 0.05 eV/Å, so either may be a shelf and no true minimum.", "top_above_the_reactants_eV": {"covered": {"rev-vdW-DF2": 0.65, "r²SCAN+rVV10": 0.53, "optB88-vdW": 0.77, "RPBE": 0.84, "range": "0.31 eV, 44% of their mean size (0.24 eV without RPBE)"}}, "top_above_the_free_molecule_eV": {"covered": {"rev-vdW-DF2": 0.03, "r²SCAN+rVV10": -0.06, "optB88-vdW": 0.05, "RPBE": 1.18, "range": "1.24 eV, 376% of their mean size (0.11 eV without RPBE)", "signs": "differ"}}, "top_above_the_products_eV": {"covered": {"rev-vdW-DF2": 2.15, "r²SCAN+rVV10": 2.57, "optB88-vdW": 2.15, "RPBE": 2.36, "range": "0.42 eV, 18% of their mean size (0.42 eV without RPBE)"}}, "reaction_energy_eV": {"covered": {"rev-vdW-DF2": -1.51, "r²SCAN+rVV10": -2.05, "optB88-vdW": -1.38, "RPBE": -1.51, "range": "0.67 eV, 42% of their mean size (0.67 eV without RPBE)", "signs": "agree"}, "clean": {"rev-vdW-DF2": -1.29, "r²SCAN+rVV10": -1.56, "optB88-vdW": -1.07, "RPBE": -1.13}}, "rates": {"about": "By transition-state theory, at kT/h over the highest in free energy of the top and the two sides, with no tunnelling, diffusion or count of equivalent paths. Where two fragments meet, a constant is per site, and is to be multiplied by both coverages. The adsorbate's atoms vibrate harmonically on a rigid slab, with imaginary modes and those under 50 cm⁻¹ raised to that, which understates the entropy of what is loosely bound. They leave out the layer's own vibrations and the entropy of its arrangements.", "°C": [200, 300, 400], "forward": {"rev-vdW-DF2_zero_point_change_to_the_top_eV": -0.07, "rev-vdW-DF2_prefactor_over_the_top_at_300_°C_per_s": "4.8e+11", "log10_rate_constant_per_s": {"rev-vdW-DF2": [5.5, 6.6, 7.4], "r²SCAN+rVV10": [6.8, 7.6, 8.3], "optB88-vdW": [4.2, 5.6, 6.5], "RPBE": [3.4, 4.9, 5.9], "range": [3.4, 2.7, 2.4], "range_without_RPBE": [2.6, 2.0, 1.8]}}, "backward": {"rev-vdW-DF2_zero_point_change_to_the_top_eV": -0.07, "rev-vdW-DF2_prefactor_over_the_top_at_300_°C_per_s": "1.9e+12", "log10_rate_constant_per_s": {"rev-vdW-DF2": [-9.9, -6.0, -3.3], "r²SCAN+rVV10": [-14.4, -9.7, -6.4], "optB88-vdW": [-9.9, -6.0, -3.2], "RPBE": [-12.1, -7.8, -4.8], "range": [4.5, 3.7, 3.2], "range_without_RPBE": [4.5, 3.7, 3.2]}}, "from_the_gas": {"about": "Of an ideal gas that is trapped at every collision, and then either leaves or takes this step, on 15 sites a nm².", "collisions_per_site_and_s_at_10_Pa": [8400.0, 7600.0, 7000.0], "log10_chance_per_collision": {"rev-vdW-DF2": [-4.9, -4.8, -4.7], "r²SCAN+rVV10": [-4.0, -4.0, -4.0], "optB88-vdW": [-5.1, -4.9, -4.8], "RPBE": [-17.2, -15.0, -13.3], "range": [13.2, 11.0, 9.3], "range_without_RPBE": [1.1, 0.9, 0.8]}}}, "in_rev-vdW-DF2": {"apart": {"Si3H8*": "no bond to the slab", "SiH3SiH2*": "Si to 1 Si", "SiH3*": "Si to 1 Si"}, "along_the_path": {"before": {"eV_against_the_top_on_the_structures_mesh": -0.58, "parting_Si5–Si8_Å": 2.35, "bonded": "no bond to the slab"}, "top": {"eV_against_the_top_on_the_structures_mesh": 0.0, "parting_Si5–Si8_Å": 2.63, "bonded": "Si to 1 Si"}, "after": {"eV_against_the_top_on_the_structures_mesh": -1.02, "parting_Si5–Si8_Å": 3.81, "bonded": "Si to 1 Si (×2)"}}, "at_the_top": {"bonds_to_the_slab_Å": {"Si8–Si(l)": [2.4]}, "own_bonds_Å": {"Si1–H2": 1.5, "Si1–H3": 1.5, "Si1–H4": 1.5, "Si1–Si5": 2.35, "Si5–H6": 1.5, "Si5–H7": 1.5, "Si5–Si8": 2.63, "Si8–H9": 1.5, "Si8–H10": 1.5, "Si8–H11": 1.55}, "bader_charge_e": -0.08, "bader_charges_e": {"Si1": 1.91, "Si5": 1.2, "Si8": 1.85}, "work_function_eV": {"the_layer_alone": 4.92, "with_it": 4.82}, "wavenumbers_cm-1": "88i 47 62 79 86 99 152 192 242 272 306 390 404 428 441 487 576 623 789 823 838 875 886 903 913 1724 2056 2060 2075 2091 2113 2128 2136", "structure_Å": "Si1 0.00 0.00 4.31; H2 0.49 -0.65 3.05; H3 -0.75 -1.05 5.07; H4 1.19 0.42 5.11; Si5 -1.54 1.73 3.88; H6 -1.83 2.34 5.22; H7 -1.02 2.84 3.02; Si8 -4.09 1.12 3.63; H9 -4.24 2.58 3.99; H10 -3.91 0.23 4.83; H11 -5.57 0.86 3.22; Si(l) -3.43 0.18 1.52"}}, "notes": ["On the clean face's lowest proposed path DFT found no saddle, as it only falls towards the products, so there is no top to compare.", "Si3H8* is bound differently on the clean face (Si to 1 Ni and 1 Si; Si to 2 Ni (×2); H to 1 Ni (×3)), so the two faces' values are of unlike states.", "Si3H8* is taken as it lands from the gas, with no full bond from its Si to the slab. A form with one may be much lower, and may be the one in which it lands on another face.", "In RPBE the reactant lies above the free molecule at this structure, so barriers and rates from that state mean little there."], "doubts": ["Some of these results are doubtful; see the notes after them."], "notes_on_the_results": {"doubts": ["On PET-MAD 71 of 112 starts of Si3H8* on the clean face broke up, so it may split as it lands. Its state is only the lowest that stayed whole.", "SiH3SiH2* moves an atom of the slab or the layer by 0.84 Å, so it doesn't simply lie on the face as that was cut.", "SiH3* moves an atom of the slab or the layer by 0.84 Å, so it doesn't simply lie on the face as that was cut.", "The top moves an atom of the slab or the layer by 0.81 Å, so it doesn't simply lie on the face as that was cut."]}, "run_times": ["a search for a fragment's layers with the learned potential PET-MAD (97 atoms): 3,870 s on 16 vCPUs (AMD EPYC).", "anneals by molecular dynamics, and relaxations with a learned potential, and not DFT (86 atoms): 100 s on one shared H100.", "relaxations with a learned potential, and not DFT (86 atoms): 1 s on one shared H100.", "rev-vdW-DF2 relaxation of a slab in our DFT code, 5 runs (86 atoms): 56 to 94 s each on 16 vCPUs (AMD EPYC).", "rev-vdW-DF2 single point on a slab in our DFT code, with a search for lower electronic states, 4 runs (86 to 97 atoms): 29 to 311 s each on 16 vCPUs (AMD EPYC).", "a search for a fragment's poses with the learned potential PET-MAD (97 atoms): 1,136 s on 16 vCPUs (AMD EPYC).", "a search for a step's saddles with the learned potential PET-MAD (97 atoms): 1,832 s on 16 vCPUs (Intel Xeon).", "rev-vdW-DF2 search for a saddle and its ends in our DFT code, with the learned potential PET-MAD choosing the steps (97 atoms): 2,814 s on 16 vCPUs (Intel Xeon).", "r²SCAN+rVV10 single point on a slab in our DFT code, with a search for lower electronic states, 2 runs (86 to 97 atoms): 289 to 324 s each on 16 vCPUs (AMD EPYC, Intel Xeon).", "optB88-vdW single point on a slab in our DFT code, with a search for lower electronic states, 2 runs (86 to 97 atoms): 109 to 122 s each on 16 vCPUs (Intel Xeon).", "RPBE single point on a slab in our DFT code, with a search for lower electronic states, 2 runs (86 to 97 atoms): 36 to 68 s each on 16 vCPUs (AMD EPYC, Intel Xeon).", "rev-vdW-DF2 force constants of an adsorbate by finite differences in our DFT code, 2 runs (97 atoms): 403 to 493 s each on 16 vCPUs (AMD EPYC)."]}